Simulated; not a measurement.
{"formula": "Tl3PS4", "space_group": "Pnma", "property": "the gap in a hybrid made for molecules, with unscreened exchange at long range", "method": {"name": "a long-range corrected hybrid, starting from the crystal as relaxed in r²SCAN+rVV10", "program": "dft", "settings": {"hybrid": "LC-wPBE"}, "run_in": "LC-ωPBE", "as_run": ["The DFT code calculated the crystal as relaxed in r²SCAN+rVV10, with no atom moved, in LC-ωPBE, which has no exact exchange at short range and 100% at long range, on PBE."], "in_general": "CAM-B3LYP (Yanai et al., 2004) and LC-ωPBE (Vydrov and Scuseria, 2006) lack a crystal's screening. Spin–orbit coupling and zero-point motion are left out. Allowing for those, in our tests CAM-B3LYP's gaps were 1 to 3 eV too wide in semiconductors and main-group oxides, and LC-ωPBE's 4 to 5, reaching 5 and 7 with partly filled d shells. CAM-B3LYP was within about 1 eV in alkali halides and alkaline-earth fluorides. The DFT code gives the levels and the moments. Our own scripts find the band edges, taking levels between the k-mesh's points from a like hybrid of shorter range.", "caveats": ["Spin–orbit coupling, which is left out, may narrow this gap. In our tests on 202 insulators with thallium, pooled over methods from PBE and r²SCAN to hybrids and G₀W₀, it took 0.15 eV off the gap in the median, and up to 1.0."]}, "notes": ["The DFT code calculated the crystal as relaxed in r²SCAN+rVV10, with no atom moved, in LC-ωPBE, which has no exact exchange at short range and 100% at long range, on PBE."], "structure": {"cell": {"a": 8.758, "b": 10.754, "c": 8.992}, "sites": [["Tl", "4c", 0.1172, 0.25, 0.1114], ["Tl", "8d", 0.0571, 0.5474, 0.3029], ["P", "4c", 0.2222, 0.25, 0.5284], ["S", "4c", 0.0068, 0.25, 0.4396], ["S", "4c", 0.2003, 0.25, 0.7576], ["S", "8d", 0.161, 0.5939, 0.9659]], "relaxed_in": "r²SCAN+rVV10", "starting_structure": "a measured one from the Crystallography Open Database"}, "values": {"band_gap_by_LC-ωPBE_in_eV": 6.99}, "notes_on_the_results": {"notes": ["Band gap (LC-ωPBE): 6.99 eV, indirect, from Γ to the zone-boundary point k = (0.5, 0, 0). The least direct gap is 7.01 eV, at a point near k = (0, 0, 0.17). Spin–orbit coupling, which is left out, may narrow this gap. In our tests on 202 insulators with thallium, pooled over methods from PBE and r²SCAN to hybrids and G₀W₀, it took 0.15 eV off the gap in the median, and up to 1.0. r²SCAN+rVV10's own gap is 2.20 eV, and direct. Here k is in the reciprocal axes of the conventional cell."]}, "run_times": {"this_calculation": ["LC-ωPBE single point (32 atoms, 8 k-points): 2.0 min on 32 vCPUs (Intel Xeon).", "The DFT code, double-range-separated hybrid single point with band energies (32 atoms, 8 k-points, bands at 7 k-points): 3.0 min on 32 vCPUs (AMD EPYC).", "Together these used 2.7 vCPU-hours."]}}